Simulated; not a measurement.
{"formula": "La2NiCu3", "space_group": "Pmm2", "property": "electric field gradients and quadrupole couplings", "method": {"name": "r²SCAN", "program": "our DFT code", "known_error": "In our tests on 74 crystals, 83 quadrupole couplings of various elements lay typically 10% from the measured ones, and within 25% four times in five, though small ones can be far off."}, "notes": ["The gradients are for atoms at rest. Vzz is the tensor's principal value of largest size. A coupling is the size of eQVzz/h, for the isotope's tabulated quadrupole moment Q (Stone, IAEA, INDC(NDS)-0833, 2021). A site's number counts its element's sites in the structure's order.", "The gradient at Ni is less sure than the known error says. In our repeats of gradients over 0.3 × 10²¹ V/m² that passed our other checks, our DFT code's and VASP's sizes differed by over a quarter at 17 of 48 sites of Ni and 12 of 44 of Ir, against 4% of all others."], "caution": "Some of these results are doubtful; see the notes after them.", "values": {"sites": {"La1": {"Vzz_1e21_V_per_m2": -1.4, "asymmetry": 0.47, "isotope": "139La", "quadrupole_coupling_size_MHz": 6.97, "highest_NQR_line_MHz": 1.46}, "La2": {"Vzz_1e21_V_per_m2": -1.51, "asymmetry": 0.98, "isotope": "139La", "quadrupole_coupling_size_MHz": 7.51, "highest_NQR_line_MHz": 1.44}, "Ni": {"Vzz_1e21_V_per_m2": 4.27, "asymmetry": 0.28, "isotope": "61Ni", "quadrupole_coupling_size_MHz": 16.7, "highest_NQR_line_MHz": 8.47}, "Cu1": {"Vzz_1e21_V_per_m2": 5.37, "asymmetry": 0.12, "Vzz_axis": "along a", "isotope": "63Cu", "quadrupole_coupling_size_MHz": 28.5, "highest_NQR_line_MHz": 14.3}, "Cu2": {"Vzz_1e21_V_per_m2": 5.97, "asymmetry": 0.26, "Vzz_axis": "along a", "isotope": "63Cu", "quadrupole_coupling_size_MHz": 31.8, "highest_NQR_line_MHz": 16.0}, "Cu3": {"Vzz_1e21_V_per_m2": 4.98, "asymmetry": 0.05, "Vzz_axis": "along a", "isotope": "63Cu", "quadrupole_coupling_size_MHz": 26.5, "highest_NQR_line_MHz": 13.3}}}, "structure": {"cell": {"a": 3.9, "b": 4.259, "c": 7.308}, "sites": [["La", "1a", 0, 0, 0], ["La", "1b", 0, 0.5, 0.4813], ["Ni", "1c", 0.5, 0, 0.3195], ["Cu", "1c", 0.5, 0, 0.6529], ["Cu", "1d", 0.5, 0.5, 0.158], ["Cu", "1d", 0.5, 0.5, 0.8221]], "relaxed_in": "r²SCAN", "starting_structure": "a calculated one from the Materials Project"}, "ground_state": {"method": "r²SCAN", "program": "our DFT code", "energy_above_hull_meV_per_atom": 6, "magnetic_order": "none"}, "notes_on_the_results": {"notes": ["By Löwdin's projections, Cu1's d orbitals hold 9.74 electrons, and dxy + dx²−y² − (dxz + dyz)/2 − dz² is 0.00, with z along the axis of Vzz; Cu2's d orbitals hold 9.72 electrons, and dxy + dx²−y² − (dxz + dyz)/2 − dz² is 0.00, with z along the axis of Vzz; Cu3's d orbitals hold 9.74 electrons, and dxy + dx²−y² − (dxz + dyz)/2 − dz² is 0.00, with z along the axis of Vzz. These counts move charge from anions to cations, so they compare only between sites with like neighbours, and to about 0.03 electron. A positive imbalance makes Vzz more positive, but uneven p orbitals, which aren't counted, often outweigh it.", "At La1, La2 and Ni, a coarser mesh of k-points may change the gradient by up to a quarter, or by 0.04 × 10²¹ V/m² where it is small.", "Where the asymmetry is near 1, Vzz's sign and axis say little."]}, "run_times": {"this_property": ["Our DFT code, r²SCAN single point with electric field gradients (6 atoms, 3,120 k-points): 43 s on 16 vCPUs (AMD EPYC).", "Our DFT code, r²SCAN single point with electric field gradients (6 atoms, 1,512 k-points): 92 s on 4 vCPUs (AMD EPYC).", "Our DFT code, r²SCAN single point (6 atoms, 720 k-points): 59 s on 4 vCPUs (AMD EPYC).", "Together these used 22 vCPU-minutes."]}}